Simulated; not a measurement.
{"property": "capture of carriers at a defect's level", "host": "β-Si₃N₄", "formula": "Si3N4", "space_group": "P6_3/m", "defect": "Hf on a site of Si next to an interstitial O", "symbol": "Hf_Si–O_i", "level": "(0/-1)", "series": ["Capture at the levels of Hf_Si–O_i in β-Si₃N₄", "Capture at the (0/-1) level of Hf_Si in β-Si₃N₄, alone and with a neighbouring defect", "Capture at the (0/-1) level of O_i in β-Si₃N₄, alone and with a neighbouring defect"], "method": "Every value is calculated by DFT, and not measured, in our plane-wave PAW DFT code. Each is under its method's name: the screened hybrid HSE06; DD-r²SCAN, which is r²SCAN with a share of 1/ε∞ = 0.248 of unscreened exact exchange; the middle-range hybrid HISS; or plain r²SCAN, whose gap is too narrow. The cell has 168 sites, on r²SCAN's lattice, with one mean-value k-point and smooth cutoffs centred on 510 eV (HSE06 and HISS) and 540 eV (DD-r²SCAN and r²SCAN). Each charge's start came from a search of many sites, shapes and spins in r²SCAN and HSE06, on an earlier build. HSE06 relaxed those starts. To find two states that a downhill path joins, one charge's structure is then given the other charge and relaxed. Each method relaxed both states at those spins, and followed each along the line through the minima, with closed shells kept unpolarised. Lower electronic states were searched for at both minima's structures, and not at the other points. The points take a looser SCF tolerance than the default, which moved a test's energy by under 0.2 meV. Where the carrier leaves its orbital on the defect, the difference of the two curves is extended as a straight line. Levels have Kumagai and Oba's correction (Phys. Rev. B 89, 195205), and count from that method's own band edges. The ions beyond the cell are added, as a second vibration that a point charge displaces, to the relaxation energies, Huang–Rhys factors, light, barriers and cross-sections. Cross-sections follow Alkauskas, Yan and Van de Walle (Phys. Rev. B 90, 075202), on each method's anharmonic curves. All take HSE06's electron–phonon coupling with the bands within 26 meV of the edge, uncorrected for the cell's charge, and a point charge's Sommerfeld factor at HSE06's harmonic mean mass. That analysis is by our own code. There is no spin–orbit coupling, dispersion term, vibrational entropy or narrowing of the gap by vibrations.", "lab_check": {"result": "This kind missed most of the marks that were set before it was compared with measurements. Only its levels passed. The figures are HSE06's, mostly for Si, Ge and GaN, and no gate oxide or silicon nitride was checked.", "levels": "Passed in HSE06 and DD-r²SCAN, and missed in the other two. 55 of 57 were found, and missed by 0.13 eV on average (10% of the gap), and by up to 0.67. DD-r²SCAN's missed by 0.13, HISS's by 0.18 and r²SCAN's by 0.28. Differences within a host missed by 0.14 eV, which is 90% of their mean size, though those over 0.2 eV had the right sign in 93% of pairs. The only three in oxides (Ga₂O₃ and ZnO) were all about 0.4 eV too shallow (34 to 71% of their depth). HSE06's gaps of GaN and AlN are 8% too narrow, and the other hybrids' 5 to 16% too wide. Oxides' gaps may be further off.", "relaxation_energies": "Missed. 20 were too large by 0.17 eV on average (53% of the measured mean), as an offset and not a factor, and the other hybrids' were larger still. In GaN about 0.07 eV of that comes from how the measured ones are defined. Changes within a host were good to 28%, and those over 0.1 eV had the right sign in 96% of pairs. Ten phonon energies were 37% too low, largely as they leave out the ions beyond the cell.", "light": "Missed. All 16 energies were too low, by 0.45 eV on average (17%; DD-r²SCAN's missed by 12% and HISS's by 11%) and by up to 1.3 in ZnO, though changes over 0.2 eV within a host all had the right sign. Ten widths in GaN were within 11% on average, but their order was unreliable.", "cross_sections": "Missed badly. 30 of 44 got a value. The 16 that release under three times their relaxation energy were off by a median factor of 10, and by up to 10⁵. The other 14 were off by a median factor of about 6,000, and by up to 10¹⁰ or more, nearly all too low, as were all 7 at attractive centres.", "barriers": "Missed. The cross-sections' own had a value for only 11, which missed by 0.02 eV on average, or as much as their size. Of the 16 classical barriers on the curves, 8 were under 0.1 eV, and the rest were 0.12 to 2.3 eV. So a high barrier or a small cross-section here doesn't show that the real capture is slow."}, "known_error": "A random sample, of 69 levels of 25 defects, was repeated in HSE06 in a cell about twice as large, at one k-point. In gaps over 2 eV the levels moved by 0.3% of the gap on average, the relaxation energies by 1.5% of their mean and the barriers by 5% of theirs. In narrower gaps those were 1.3%, 7% and 27%, the last mostly in a few cases. Cross-sections typically moved under twofold, but at worst by over 10⁵ (in Ge). By the later, fuller set of those repeats, about one in nine distances between the minima, and one in seven Huang–Rhys factors, moved by 10% or more. Searching 26 crossings in all coordinates changed their barriers by about 20% of their mean, and lowered 5 by over 0.1 eV. In a small cell, VASP's HSE06 repeated 172 sums of the two relaxation energies to 0.3% of their mean in the wider gaps, and to 0.5% in the narrower. In one more it ended in another electronic state, and was 55% higher. A barrier that rests on an extended curve is rough. Searching 61 defects again, with three times the random moves, found a lower state at 7 of their 183 stable charges (4%).", "definitions": "Q is the mass-weighted distance along the straight line from the higher charge's minimum (x = 0) to the lower's (x = 1). A charge's relaxation energy is its energy at the other's structure above its own minimum. Its phonon energy is from the cell's curvature along Q about that minimum, and its Huang–Rhys factor counts the phonons in its relaxation. A barrier on the curves is the least classical energy at which the two states meet, with the carrier at its band's edge. Tunnelling or a crossing off the line can make a real activation energy far lower, and a repulsive centre's field adds to it. Marcus's is (released − λ)²/4λ, for the mean relaxation energy λ, where the two are within twofold. A capture is inverted if it releases more than the final charge's relaxation energy. Light's energies are vertical ones, between the level and that band's edge. They're given where they lie in the gap and both charges keep the carrier on the defect, and don't show that it glows. A width is at half height, for a Gaussian. It takes one vibration along the line for all those in the cell, and so is narrower than they would give wherever soft and stiff ones both take part. A cross-section is for direct capture by many phonons alone, into one final structure, and is the coefficient over √(3kT/m), with the density-of-states mass. It leaves out capture through excited or hydrogen-like states, other vibrations, Auger capture and light, so a real one can be far larger. The carrier is taken to be in its band, though many oxides trap holes by themselves. A host's atom between the sites, with an empty site beside it, has sometimes just swung aside by about 1 Å, with its bonds whole. A small v is a vacancy.", "notes_with_values_in_HSE06_unless_they_name_another_method": ["Some of these results are doubtful; see the notes after them."], "band_gap_eV": {"HSE06": 5.77, "DD-r²SCAN": 6.95, "HISS": 6.62, "r²SCAN": 4.99}, "level_above_valence_band_eV": {"HSE06": 2.63, "DD-r²SCAN": 3.09, "HISS": 3.25, "r²SCAN": 1.79}, "distance_between_the_minima_u½Å": {"HSE06": 4.68, "DD-r²SCAN": 4.63, "HISS": 4.62, "r²SCAN": 4.72}, "longest_move_of_an_atom_Å": {"HSE06": 0.72, "DD-r²SCAN": 0.73, "HISS": 0.72, "r²SCAN": 0.73}, "part_of_each_relaxation_energy_from_ions_beyond_the_cell_eV": 0.21, "states": [{"charge": 0, "net_spin_μB": 0, "structure_in_HSE06": "One Hf lies on a 4-fold site of Si, with 5 N at 1.99 to 2.77 Å and 1 O at 2.02 Å. One O lies between the sites, with 1 N at 1.46 Å and 1 Hf at 2.02 Å. Those two atoms are 2.02 Å apart.", "relaxation_energy_eV": {"HSE06": 2.68, "DD-r²SCAN": 2.85, "HISS": 3.17, "r²SCAN": 2.0}, "phonon_energy_meV": {"HSE06": 41, "DD-r²SCAN": 42, "HISS": 44, "r²SCAN": 39}, "Huang_Rhys_factor": {"HSE06": 62.0, "DD-r²SCAN": 65.0, "HISS": 69.0, "r²SCAN": 47.0}}, {"charge": -1, "net_spin_μB": 1, "structure_in_HSE06": "One Hf lies on a 4-fold site of Si, with 4 N at 2.00 to 2.08 Å and 1 O at 2.05 Å. One O lies between the sites, with 1 Si at 1.79 Å, 1 Hf at 2.05 Å and 1 N at 2.06 Å. Those two atoms are 2.05 Å apart.", "relaxation_energy_eV": {"HSE06": 2.93, "DD-r²SCAN": 3.1, "HISS": 2.96, "r²SCAN": 3.11}, "phonon_energy_meV": {"HSE06": 49, "DD-r²SCAN": 51, "HISS": 51, "r²SCAN": 47}, "Huang_Rhys_factor": {"HSE06": 57.0, "DD-r²SCAN": 59.0, "HISS": 55.0, "r²SCAN": 63.0}}], "electron_capture": {"reaction": "Hf_Si–O_i(0) + e⁻ → Hf_Si–O_i(-1)", "centre": "neutral", "energy_released_eV": {"HSE06": 3.14, "DD-r²SCAN": 3.86, "HISS": 3.38, "r²SCAN": 3.19}, "barrier_rests_on_an_extended_curve_in": "HSE06, DD-r²SCAN, HISS and r²SCAN", "barrier_on_the_curves_eV": {"DD-r²SCAN": 0.04, "r²SCAN": 0.07}, "Marcus's_barrier_eV": {"HSE06": 0.01, "DD-r²SCAN": 0.07, "HISS": 0.01, "r²SCAN": 0.04}, "emitted_light_eV": {"HSE06": 0.21, "DD-r²SCAN": 0.76, "HISS": 0.42, "r²SCAN": 0.09}, "absorbed_light_that_frees_the_carrier_eV": {"DD-r²SCAN": 6.71, "HISS": 6.55}, "doubts_on_the_cross_section": "The coupling along the line is very weak, as it is where symmetry forbids it, so other vibrations, or a band just past the edge, may carry the capture.", "direct_multiphonon_cross_section_at_300_K_cm²": {"HSE06": 7.8e-18, "DD-r²SCAN": 8.2e-17, "HISS": 3.5e-18, "r²SCAN": 3.5e-17}, "its_range_among_the_hybrids_in_decades": 1.4, "in_HSE06": {"coupling_eV_per_u½Å": 0.0038, "coupling_taken_at": "Hf_Si–O_i(-1)", "Sommerfeld_factor_at_300_K": 1.0, "coefficient_at_300_K_cm³_per_s": 1.1e-10, "cross_section_cm²": {"150 K": 2.8e-18, "450 K": 1.4e-17}, "its_activation_energy_near_300_K_eV": 0.04}}, "hole_capture": {"reaction": "Hf_Si–O_i(-1) + h⁺ → Hf_Si–O_i(0)", "centre": "attractive", "energy_released_eV": {"HSE06": 2.63, "DD-r²SCAN": 3.09, "HISS": 3.25, "r²SCAN": 1.79}, "barrier_on_the_curves_eV": {"HSE06": 0.0, "DD-r²SCAN": 0.02, "HISS": 0.0, "r²SCAN": 0.03}, "Marcus's_barrier_eV": {"HSE06": 0.0, "DD-r²SCAN": 0.0, "HISS": 0.0, "r²SCAN": 0.06}, "emitted_light_eV": {"DD-r²SCAN": 0.24, "HISS": 0.08}, "absorbed_light_that_frees_the_carrier_eV": {"HSE06": 5.56, "DD-r²SCAN": 6.19, "HISS": 6.2, "r²SCAN": 4.9}, "no_cross_section": "No usable electron–phonon coupling was obtained."}, "agreement_between_methods": {"the_level_lies": {"in the gap's lower half": "HSE06, DD-r²SCAN, HISS and r²SCAN"}, "the_lower_barrier_on_the_curves_is": {"the hole's": "HSE06 and HISS", "neither, within 0.05 eV or both too high": "DD-r²SCAN and r²SCAN"}, "the_electron's_capture_is": {"inverted": "HSE06, DD-r²SCAN, HISS and r²SCAN"}, "the_hole's_capture_is": {"not inverted": "HSE06 and r²SCAN", "inverted": "DD-r²SCAN and HISS"}, "range_of_λ_among_the_hybrids_as_percent_of_its_mean": 9}, "atoms_in_HSE06": {"orbital_that_takes_the_carrier": "By Löwdin's projections at x = 0.43 and one k-point, which can make like atoms differ, it has 45% on O1 (mostly p) and 40% on N1 (mostly p), and 1% on the half of the atoms that is furthest from the defect.", "bonds_and_near_distances_that_change_most_Å_from_0_to_-1": ["Si2–O1 2.487 → 1.789", "N1–O1 1.458 → 2.061", "N5–Hf1 2.773 → 3.008", "Si2–N6 1.708 → 1.853", "Si1–N1 1.761 → 1.695", "N1–Hf1 2.146 → 2.084"], "columns": "atom | place at x = 0, in Å from the defect's middle | move to x = 1, in Å | moments at x = 0 and 1, in μB | Bader charges likewise", "nearest_atoms": ["Hf1 | 1.01 -0.04 0.00 | -0.14 -0.07 0.05 | 0.00 0.01 | 2.47 2.48", "O1 | -1.01 0.04 0.00 | -0.05 -0.04 0.72 | 0.00 0.46 | -0.79 -1.18", "N1 | -0.67 -1.38 0.00 | 0.27 -0.38 -0.13 | 0.00 0.40 | -1.48 -1.87", "N2 | 1.05 0.85 1.78 | 0.13 0.01 0.01 | 0.00 0.01 | -2.22 -2.22", "N3 | 1.05 0.85 -1.78 | -0.13 -0.05 0.05 | 0.00 0.00 | -2.22 -2.23", "N4 | 2.43 -1.48 0.00 | -0.01 0.04 0.00 | 0.00 0.00 | -2.23 -2.23", "Si1 | -1.35 -1.88 -1.54 | 0.05 -0.04 -0.01 | 0.00 0.03 | 3.19 3.19", "Si2 | -1.35 -1.88 1.54 | 0.06 0.24 -0.14 | 0.00 0.02 | 3.19 3.21", "N5 | 3.57 1.02 0.00 | 0.07 0.02 -0.01 | 0.00 0.00 | -2.38 -2.39", "N6 | -1.50 -3.58 1.48 | 0.01 0.10 0.02 | 0.00 0.00 | -2.40 -2.36"]}, "curves_in_HSE06": {"columns": "x | Q in u½Å | the cell's energy in eV above its own minimum, of Hf_Si–O_i(0) | of Hf_Si–O_i(-1). Brackets mark a point that the curve leaves out, as one charge's electrons are changing their state there or before it, and a dash one that wasn't obtained.", "points": ["-0.71 | -3.33 | 2.566 | (5.194)", "-0.52 | -2.43 | 1.390 | (4.072)", "-0.35 | -1.62 | 0.611 | (3.331)", "-0.19 | -0.88 | 0.171 | (2.909)", "0.00 | 0.00 | 0.000 | (2.728)", "0.14 | 0.67 | 0.085 | (2.756)", "0.29 | 1.34 | 0.312 | 2.481", "0.43 | 2.01 | 0.644 | 1.741", "0.57 | 2.68 | 1.051 | 1.041", "0.71 | 3.34 | 1.512 | 0.485", "0.86 | 4.01 | 1.998 | 0.126", "1.00 | 4.68 | 2.469 | 0.000", "1.15 | 5.39 | 2.945 | 0.153", "1.30 | 6.08 | (3.466) | 0.609", "1.45 | 6.79 | (4.168) | 1.401", "1.61 | 7.54 | – | 2.583"]}, "host_crystal": {"primitive_cell_Å": ["0.0000 0.0000 -2.9061", "3.8027 -6.5865 0.0000", "-7.6055 0.0000 0.0000"], "supercell_matrix": [[0, 2, 1], [0, 1, -1], [-4, -1, 0]], "nearest_image_Å": 13.2, "means_over_directions_in_r²SCAN": {"optical_permittivity": 4.02, "static_permittivity": 7.75, "mean_longitudinal_optical_phonon_meV": 130}, "masses_of_one_band_and_valley_in_HSE06": {"electron": {"density_of_states": 0.71, "harmonic_mean": 0.47}, "hole": {"density_of_states": 1.0, "harmonic_mean": 0.96}}}, "notes_on_the_results": {"notes_with_values_in_HSE06_unless_they_name_another_method": ["At the other charge's structure Hf_Si–O_i(0) has a lower electronic state than the one whose values are given: by 0.09 eV in HSE06 (net spin 0 μB), 0.16 eV in DD-r²SCAN (net spin 0 μB), 0.19 eV in HISS (net spin 0 μB) and 0.16 eV in r²SCAN (net spin 0 μB).", "Hf_Si–O_i(-1) is never the lowest charge (a negative U), by at least 0.30 eV: 0 and -2 are equal at 2.33 eV from the valence band's edge.", "In HSE06, DD-r²SCAN, HISS and r²SCAN the carrier changes its orbital on the defect between the minima. The curves keep to one orbital, so barriers beyond that change are less sure.", "In HSE06, DD-r²SCAN, HISS and r²SCAN an atom moves by over 0.6 Å, so one straight vibration describes the change only roughly."]}, "run_times": ["HSE06 relaxation and search for lower electronic states in our DFT code, 3 runs (169 atoms): 20 to 28 s each on one H100.", "HSE06 in our DFT code: both charges' relaxations, the points of both curves, and the searches for lower electronic states (169 atoms): 197 s on one H100.", "HSE06 relaxation of the perfect supercell, and band edges in the primitive cell, in our DFT code (168 atoms): 12 s on one H200.", "HSE06 electron–phonon couplings with the band edges in our DFT code (169 atoms): 153 s on one H100.", "DD-r²SCAN in our DFT code: both charges' relaxations, the points of both curves, and the searches for lower electronic states (169 atoms): 244 s on one H100.", "DD-r²SCAN relaxation of the perfect supercell, and band edges in the primitive cell, in our DFT code (168 atoms): 16 s on one H200.", "HISS in our DFT code: both charges' relaxations, the points of both curves, and the searches for lower electronic states (169 atoms): 317 s on one H100.", "HISS relaxation of the perfect supercell, and band edges in the primitive cell, in our DFT code (168 atoms): 27 s on one H200.", "r²SCAN in our DFT code: both charges' relaxations, the points of both curves, and the searches for lower electronic states (169 atoms): 698 s on 32 vCPUs (AMD EPYC 9755).", "r²SCAN relaxation of the perfect supercell, and band edges in the primitive cell, in our DFT code (168 atoms): 9 s on 32 vCPUs (AMD EPYC)."]}